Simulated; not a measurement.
{"film": "Co", "face": "Co(0001)", "precursor": "Co(acac)2", "co_reactants": ["NH3"], "abbreviations": {"Hacac": "acetylacetone (enol), C5H8O2", "acac": "acetylacetonate, C5H7O2"}, "about": "A calculated cycle of thermal atomic layer deposition (ALD), in growth on one face of the film itself, so it says nothing of nucleation on another material. Its values are calculated, and use a measurement only where they say so. The precursor and the process may never have been tried, and volatility wasn't calculated. * marks an adsorbed species, (g) a gas and (s) a solid. Formulas show which atoms are joined, and no multiple bonds.", "caveat": "In rev-vdW-DF2's tests of this slab with Cl, CO and an adatom, a finer k-mesh than the energies' moved an energy of adsorption by up to 0.02 eV (1.2%), a wider cell (where the site was the same) by 0.01 eV (0.7%), and more held layers by 0.02 eV (0.9%), where the percentages are of those energies' mean size. r²SCAN+rVV10 makes the clean slab a stronger magnet than rev-vdW-DF2 does (1.80 μB an atom against 1.67), and can stand apart on it: counted from CH₄ and H₂, it puts a C atom 0.67 eV higher, against at most 0.13 on the pure metals without spin.", "series": ["Thermal ALD on Co(0001) with NH3, in which the metal's precursor changes", "Thermal ALD on Co(0001) from Co(acac)2, in which the co-reactant changes", "Thermal ALD from Co(acac)2 and NH3, in which the film or its face changes"], "conditions": "Co(acac)2 at 10 Pa for 2 s, then NH3 at 100 Pa for 10 s, each followed by 5 s in vacuum.", "method": {"slab": "The slab was cut from the crystal at rev-vdW-DF2's lattice (a = 2.478, c = 4.003 Å), and is 6.0 Å thick, with its lowest 50% of atoms held. It's a magnet in rev-vdW-DF2, with up to 1.7 μB on an atom, and the learned potentials that proposed its structures take no spin.", "dft": "Plane-wave PAW DFT in our DFT code. Each adsorbed fragment and each step was calculated alone on a slab about 11 to 14 Å wide. Learned potentials proposed poses and paths, and rev-vdW-DF2 gave the structures and the adsorbates' harmonic vibrations. r²SCAN+rVV10, optB88-vdW and RPBE are single points on those. optB88-vdW is close kin to rev-vdW-DF2, so their agreement shows little. RPBE has no dispersion, and can leave a molecule unbound on those structures, which acts as a false barrier to its landing, so its kinetics means little for bulky precursors.", "network": "The steps were listed by rule: the loss of each ligand, the scissions of small fragments, chosen transfers of H and of ligands, and the ways to volatile products. A step outside that list may be faster. A metal complex or silane that any of our cycles doses is taken only in the pose in which it lands, even where a step makes it on the face. Some have a form that is lower by 0.2 to about 2 eV, so such a step can be far too slow. A larger ligand breaks down only by the one or two routes that a rough search with the learned potential PET-MAD found easiest, and takes H in one order. That choice matters: for one Ru precursor, adding other cycles' carbon fragments cut the growth 7 to 600 times, and the precursor's own deposition thousands of times.", "rates": "Harmonic transition-state theory, on the adsorbates' own modes less a saddle's lowest, with those under 50 cm⁻¹ raised to that, and ideal gases with their full entropy. There's no tunnelling, and equivalent paths count once. Diffusion and a molecule's landing in its adsorbed state are assumed to have no barrier. An atom joins or leaves a solid, with no barrier, as a bare adatom. On a flat face a lone one usually lies well above the solid, so the last ligand may leave more easily at a real step or island. A metal atom can also do so with one of the face's O, as at a kink, and in a further run with one halogen. Either can give etching, which may or may not be real. Where DFT's layers of a compound film's own elements, or of Al or Zn, gather into islands, atoms also pass straight between those and the solids, which can speed etching as well as growth, though a step's values are a lone adatom's. Other atoms first have to leave theirs.", "simulation": "Our own mean-field rate equations, with 15 sites a nm² and nothing fitted to measurements, ran from the clean face for up to 100 cycles. Residues can go on building up for thousands, so even a growth that isn't marked as still changing may later fall, or stop. By-products never return, one with a metal, Si or B but no C or H leaves no faster than its vapour pressure in that functional allows (where it isn't also a reactant, and the calculated solids and 100 Pa of O2 can make it up; RPBE's is often many powers of ten above the others', and can give false etching), and the face keeps its structure. In a cycle, residues stay on top and block the face, and a solid that their chemical potentials favour is only noted. The precursor was also run by itself, on the steps that all its cycles on this face share, and once more with its metal's carbides, nitrides, oxides and phosphides free to grow and one atomic layer of the film within reach. Any carbon of its own can also become graphite, with no barrier, in a third such run, and in no other. In those three its own O, and its N except on a nitride, are crowded as its other fragments are. No other solid has a surface of its own, so the model can miss the growth of an oxide that ends a real window. The cycles ended sooner only where they repeated exactly, or were very slow to integrate. Any others are marked as still changing if their deposit varied by over 5% plus 0.005 atoms a nm² in the last 30, unless they swing. A swing's mean can depend on the time steps. Bare foreign adatoms that are under 1e-20 a site name no solid, unless the face also holds islands of them, or bare carbon chains.", "crowding": "A fragment's binding weakens as in DFT's layers of it, or of one with the same two or more atoms other than H, and steeply beyond the densest, which a small cell can make too sharp for a large ligand. Any other, and NH3, is raised by the layer's spreading pressure times its van der Waals footprint, and if it's volatile by at most its binding. Any attraction in DFT's layers is left out, unless single atoms gather into islands. A gas with a calculated vapour pressure counts as volatile above 1e-4 Pa, a sharp switch that can itself start or stop the growth. Only this cycle's own layers lend their curves, so another cycle on this face may crowd the same fragment differently. A molecule that may lie on top of the layer takes almost no room, so one that evaporates slowly can pile up past a layer. A metal complex's saddle is raised as its reactants are, and any other by the mean of its two sides. There are no hydrogen bonds between unlike species, so NH3 and H2O are hindered too much. In 5678 of our rev-vdW-DF2 calculations of a fragment or a saddle in a layer of another, made after this rule was chosen, the mean rise was 0.52 eV, and 0.80 eV by this rule, whose mean error was 0.50 eV (77% of the rises' mean size). 40% of those layers were of O, CO, Cl or F, and 75% on pure metals. A full layer can jam, since a step's products need their whole size in it, which can give a false lack of growth. Growth can be very sensitive to those sizes: making one residue 7% smaller cut one cycle's a hundredfold, and giving fragments that differ only in H their own sizes, in place of one, moved some onsets by over 200 K, in several functionals alike. The model also assumes that H crowds only H, that bare metal atoms crowd only each other, that a co-reactant's own O, N, halogen, Si, B, Al or Zn species crowd only each other (but for O beside a halide or oxide precursor), and that all the rest crowd each other. In DFT's layers those groups do crowd each other. The assumption stands in for a real layer's defects and for reactions on top of it, so the groups' amounts can add up to more than a real face holds. One further run has a single group. Where a layer was calculated in two cells, and its lone fragment binds more strongly in the wider one than in the narrower, that gain is left out, as is any smaller repulsion."}, "checks_against_measurements": ["This model missed our pass mark against published processes (70% of each outcome right, and temperatures within 50 K, better than guessing their median and 75% in order). So did an earlier version, whose cases guided its changes. It ran at its own doses, on flat faces, and is fitted to no case, but wasn't built blind to any. Growth counted, self-limited or not, at any temperature that the paper tried, unless one foreign solid stayed favoured. The figures are rev-vdW-DF2's. Its new cases are too few for a pass. Of 6 processes that grew the metal, it grew it in 3, but all of those are just old cases with one more dose. In 6 that grew an oxide or a nitride, it grew no metal, but nothing else either. For 7 precursors, its temperatures of decomposition were a mean 219 K from the published ones (42% of the absolute temperature; +162 K with its sign), or 120 K (23%; +40 K) if their carbon can become graphite, against 85 K for guessing their median. Many of the published ones are only upper bounds, and one is disputed. On the old cases, which are no test of the changes, it grew the metal in 19 of the 24 that did (RPBE in 4, and rev-vdW-DF2 in 2 if every adsorbate crowds every other), and wrongly in 3 of the 11 that didn't. It was off by 78 K (16%; +58 K) in 18 lowest reported temperatures of growth, against 47 K for guessing, and by 267 K (50%; +255 K) in 8 of decomposition, or 126 K (24%; +37 K) with graphite, against 86 K. Temperatures outside 50 to 650 °C count as those ends, and without graphite 9 of the 15 precursors didn't decompose below 650 °C. Most of the processes that grew the metal burn the ligands of Ru, Rh or Ir, and none confirms the model's growth from a chloride, or of a silicide or an aluminide.", "The model also missed our pass mark on published processes for Co, Cu, Ni, Pt, W and four nitrides, with no silicide or aluminide among them. They were listed beforehand, but the model was then changed after runs on closely related cycles, and a few weren't calculated. In rev-vdW-DF2 it grew the metal in 13 of 15 that did (7 if every adsorbate crowds every other, and 4 in RPBE), though two of those were only a Cu precursor's own decomposition. The count stayed at 13 until more of nitrogen's steps were added, which made it 14, but that came after these results had been seen, so the gain is no test. It grew the metal in just 2 of 12 more that had been set aside as poorer tests. It grew a conducting nitride in 2 of 10 that did, and only from 450 °C. Of 28 that gave an oxide, another nitride or nothing, it wrongly grew the conductor in 11 (4 with that crowding), and nothing in 14. With O₂ or O₃ as the only co-reactant, all 12 processes of Co, Cu, Ni and W really gave oxides, but it gave the metal in 7. It was off by a mean 122 K (23% of the absolute temperature; +89 K with its sign) in 11 lowest reported temperatures of growth, most of all on the nitrides, against 79 K for guessing their median. In 11 temperatures of decomposition, many only bounds and none on Cu or Ni, it was off by 264 K (51%; +264 K), or 135 K (26%; +84 K) with graphite, against 66 K. Those figures count as 650 °C the 2 that didn't grow below that, and the 7 that didn't decompose (1 with graphite).", "Against the tabulated enthalpies of 26 whole reactions of 12 precursors (halides, carbonyls and RuO₄), for each molecule of precursor, the mean absolute error was 1.57 eV (47% of the mean size) in rev-vdW-DF2, 1.59 (47%) in r²SCAN+rVV10, 1.94 (57%) in optB88-vdW and 1.76 (52%) in RPBE. Every one was too far uphill in every method, so the methods' spread doesn't show this error. VASP repeated three of them in all but RPBE, and was a further 0.05 to 0.36 eV uphill (2% to 13% of the error). In rev-vdW-DF2, 93 differences between them of over 0.3 eV (5.1 on average) were 15% off, and 95% had the right sign. So rev-vdW-DF2 missed our pass mark (0.5 eV and 15%). For 3 that burn two precursors' ligands, the mean absolute error was 5.53 eV (8.9% of the mean size) in rev-vdW-DF2, 4.46 (7.1%) in r²SCAN+rVV10, 5.67 (9.1%) in optB88-vdW and 4.88 (7.8%) in RPBE. So rev-vdW-DF2 missed our pass mark (the same).", "Against 15 barriers of small molecules on Ru, Rh, Ir and NiAl, derived from measurements (three are those of functionals that match molecular beams, one of them RPBE), the mean absolute error was 0.41 eV (46% of the mean size) in rev-vdW-DF2, 0.50 (55%) in r²SCAN+rVV10, 0.35 (39%) in optB88-vdW and 0.16 (18%) in RPBE. On average rev-vdW-DF2 put the 7 from the gas 0.56 eV (77%) too low, the 5 splittings on the surface 0.29 eV (31%) too low and the 3 recombinations 0.28 eV (22%) too high. In rev-vdW-DF2, 29 differences between them of over 0.2 eV (0.87 on average) were 58% off, and 86% had the right sign. So rev-vdW-DF2 missed our pass mark (0.2 eV and 25%, with differences under 50% off and 85% right in sign). RPBE met it. Trends between faces are barely tested. No measured case had a halogen, a precursor or a large ligand, or was on Mo or a silicide.", "Against 9 binding energies of H, O and small molecules on Ru, Rh and Ir, derived from measurements, the mean absolute error was 0.33 eV (29% of the mean size) in rev-vdW-DF2, 0.49 (43%) in r²SCAN+rVV10, 0.33 (29%) in optB88-vdW and 0.29 (25%) in RPBE. In rev-vdW-DF2, all of them were too strong. RPBE's error is mostly that of NH₃ and two alkanes, which it binds too weakly or not at all. In rev-vdW-DF2, 7 differences between them of over 0.2 eV (0.61 on average) were 25% off, and 100% had the right sign. So rev-vdW-DF2 missed our pass mark (0.2 eV and 25%, with differences under 50% off and 85% right in sign). Trends between faces are barely tested. No measured case had a halogen, a precursor or a large ligand, or was on Mo or a compound."], "this_network": {"fragments": 71, "steps": {"with a saddle": 101, "with no saddle on their lowest proposed path": 3, "with an estimated top": 4}, "layers": 17}, "how_steps_are_given": "Each functional's list is the reaction energy and the barrier (electronic, in eV), and log10 of the rate constant per second at 200, 300 and 400 °C. All are for the bare face, and count from reactants that lie apart, so crowding changes them. A rate is the constant times each reactant's coverage, and a landing's is for one site at its dose's pressure. The bonds and the prefactor are rev-vdW-DF2's, and the prefactor goes with the electronic barrier at 300 °C. The lists of fastest steps rank only scissions, chosen transfers and desorption, and not additions or most other reverse steps, which may be faster.", "cycle": {"simulation": "rev-vdW-DF2's at 375 °C", "outcome": "self-limited growth", "its last cycle's balance for each Co atom, to two figures, without traces but with side reactions, which an endless supply of gas can make huge": "Co(acac)2(g) + 11 NH3(g) → Co(s) + 6 HCN(g) + 4 CO(g) + 20 H2(g) + 2.5 N2(g)", "route": "One closed route along that cycle's net flows, for one unit of Co. Others run beside it, so its net reaction needn't be the balance.", "net": {"reaction": "Co(acac)2(g) + 6 NH3(g) → Co(s) + 6 HCN(g) + 4 CO(g) + 13 H2(g)", "electronic energy, and free energy at 200, 300 and 400 °C with each gas at 1 bar, in eV": {"rev-vdW-DF2": [18.89, 5.16, 2.97, 0.75], "r²SCAN+rVV10": [21.42, 7.69, 5.5, 3.29], "optB88-vdW": [18.15, 4.42, 2.23, 0.01], "RPBE": [17.02, 3.3, 1.1, -1.11]}, "agreement": "The functionals agree on the sign at 300 °C, where they differ by up to 4.40 eV, or 149% of its mean size.", "by_other_methods": {"about": "Enthalpy at 298 K, partly from measurement. The gases and the solid's free atoms are in each method, in Gaussians, with rev-vdW-DF2's vibrations. The atoms condense by their elements' measured enthalpies of sublimation (CRC Handbook, 2000), and a compound forms from its elements in rev-vdW-DF2. It has no spin–orbit coupling, whose lowering of a heavy atom would put deposition further downhill. No rate or simulation uses it. Against the tabulated enthalpies of 12 reductions of gaseous halides and oxides by H₂, the mean absolute error was 0.46 eV (20% of the mean size) in ωB97M-V, 0.55 (23%) in ωB97M(2) and 0.35 (15%) in CCSD(T). So ωB97M-V missed our pass mark (0.5 eV and 15%). On the 26 reactions by which the slabs' methods were checked, the mean absolute error was 0.72 eV (21% of the mean size) in ωB97M-V, 0.85 (25%) in ωB97M(2) and 0.32 (9.4%) in CCSD(T). On the 3 that burn ligands, the mean absolute error was 1.68 eV (2.7% of the mean size) in ωB97M-V, 1.68 (2.7%) in ωB97M(2) and 0.32 (2.1%) in CCSD(T) (on the 1 that gave a value). No scored case had Rh or Ir. The double hybrid ωB97M(2) can break down on Ni and Co complexes: it gives 4.0 eV for Ni(CO)4 → Ni + 4 CO, over twice CCSD(T)'s 1.9. No scored case had Co.", "enthalpy_at_25_°C_eV": {"ωB97M-V": 15.33, "ωB97M(2)": 14.8}}}, "doses": [{"dose": "Co(acac)2", "sum": "Co(acac)2(g) → Co(s) + 4 CO(g) + 7 H2(g) + 6 C*", "steps": [{"step": "Co(acac)2(g) → Co(acac)2*", "rev-vdW-DF2": [-2.58, 0.0, 3.7, 3.7, 3.6], "r²SCAN+rVV10": [-2.63, 0.0, 3.7, 3.7, 3.6], "optB88-vdW": [-2.51, 0.0, 3.7, 3.7, 3.6], "RPBE": [1.26, 1.26, -17.5, -15.1, -13.5]}, {"step": "Co(acac)2* → Co(CH3C(O)CHC(CH2)O)(acac)* + H*", "rev-vdW-DF2": [-0.37, 0.32, 10.5, 10.9, 11.2], "r²SCAN+rVV10": [-0.37, 0.38, 9.9, 10.4, 10.7], "optB88-vdW": [-0.29, 0.43, 9.4, 10.0, 10.4], "RPBE": [-0.11, 0.6, 7.6, 8.5, 9.1], "bonds_at_the_saddle": "C–H 1.46 Å", "log10_prefactor": 13.7}, {"step": "Co(CH3C(O)CHC(CH2)O)(acac)* → Co(acac)* + CH3C(O)CHC(CH2)O*", "note": "Its lowest proposed path only rose, with no saddle, so the barrier is a lower bound for that path.", "rev-vdW-DF2": [0.42, 0.75, 6.0, 7.2, 8.1], "r²SCAN+rVV10": [0.27, 0.29, 10.9, 11.3, 11.6], "optB88-vdW": [0.57, 0.84, 5.0, 6.5, 7.5], "RPBE": [0.26, 0.73, 6.1, 7.4, 8.2], "log10_prefactor": 13.8}, {"step": "Co(acac)* → Co(CH3C(O)CHC(CH2)O)* + H*", "rev-vdW-DF2": [-0.4, 0.44, 9.1, 9.8, 10.3], "r²SCAN+rVV10": [-0.47, 0.38, 9.8, 10.4, 10.8], "optB88-vdW": [-0.26, 0.45, 9.0, 9.7, 10.2], "RPBE": [-0.11, 0.32, 10.4, 10.9, 11.2], "bonds_at_the_saddle": "C–H 1.44 Å", "log10_prefactor": 13.7}, {"step": "Co(CH3C(O)CHC(CH2)O)* → Co* + CH3C(O)CHC(CH2)O*", "rev-vdW-DF2": [0.38, 0.68, 4.9, 6.2, 7.1], "r²SCAN+rVV10": [0.38, 0.38, 8.3, 9.0, 9.5], "optB88-vdW": [0.34, 0.62, 5.5, 6.7, 7.5], "RPBE": [0.35, 0.68, 4.8, 6.1, 7.0], "bonds_at_the_saddle": "Co–O 2.65 Å", "log10_prefactor": 12.1}, {"step": "CH3C(O)CHC(CH2)O* → CH2C(O)CHC(CH2)O* + H*", "times": "2", "rev-vdW-DF2": [-0.13, 0.78, 6.0, 7.2, 8.1], "r²SCAN+rVV10": [-0.29, 0.96, 4.1, 5.7, 6.8], "optB88-vdW": [-0.01, 0.84, 5.4, 6.7, 7.7], "RPBE": [0.14, 0.9, 4.7, 6.2, 7.2], "bonds_at_the_saddle": "C–H 1.51 Å", "log10_prefactor": 14.1}, {"step": "CH2C(O)CHC(CH2)O* → CH2C(O)CHC(CH)O* + H*", "times": "2", "rev-vdW-DF2": [0.21, 0.79, 6.2, 7.5, 8.4], "r²SCAN+rVV10": [0.13, 0.98, 4.2, 5.8, 7.0], "optB88-vdW": [0.27, 0.86, 5.5, 6.9, 7.8], "RPBE": [0.32, 0.91, 4.9, 6.4, 7.5], "bonds_at_the_saddle": "C–H 1.76 Å", "log10_prefactor": 14.5}, {"step": "CH2C(O)CHC(CH)O* → CH2C(O)CHC(C)O* + H*", "times": "2", "rev-vdW-DF2": [0.07, 0.61, 7.7, 8.7, 9.4], "r²SCAN+rVV10": [0.25, 0.79, 5.8, 7.1, 8.0], "optB88-vdW": [0.12, 0.66, 7.1, 8.2, 9.0], "RPBE": [0.15, 0.7, 6.7, 7.8, 8.7], "bonds_at_the_saddle": "C–H 1.65 Å", "log10_prefactor": 14.0}, {"step": "CH2C(O)CHC(C)O* → CC(O)CHCO* + CH2*", "times": "2", "rev-vdW-DF2": [0.73, 0.98, 3.9, 5.6, 6.8], "r²SCAN+rVV10": [1.36, 1.36, -0.2, 2.2, 3.9], "optB88-vdW": [0.77, 1.02, 3.5, 5.2, 6.5], "RPBE": [0.57, 1.0, 3.7, 5.4, 6.6], "bonds_at_the_saddle": "C–C 2.04 Å", "log10_prefactor": 14.2}, {"step": "CC(O)CHCO* → OCCHCO* + C*", "times": "2", "rev-vdW-DF2": [-0.1, 0.62, 6.8, 7.9, 8.6], "r²SCAN+rVV10": [0.21, 0.81, 4.8, 6.2, 7.2], "optB88-vdW": [-0.12, 0.62, 6.8, 7.9, 8.6], "RPBE": [0.04, 0.74, 5.5, 6.8, 7.7], "bonds_at_the_saddle": "C–C 1.92 Å", "log10_prefactor": 13.3}, {"step": "OCCHCO* → CHCO* + CO*", "times": "2", "rev-vdW-DF2": [-0.78, 0.45, 9.2, 10.0, 10.6], "r²SCAN+rVV10": [-0.72, 0.51, 8.6, 9.5, 10.1], "optB88-vdW": [-0.73, 0.47, 8.9, 9.8, 10.4], "RPBE": [-0.91, 0.27, 11.1, 11.5, 11.9], "bonds_at_the_saddle": "C–C 1.73 Å", "log10_prefactor": 13.9}, {"step": "CHCO* → CO* + CH*", "times": "2", "rev-vdW-DF2": [-0.47, 0.44, 8.9, 9.7, 10.2], "r²SCAN+rVV10": [-0.01, 0.66, 6.5, 7.7, 8.5], "optB88-vdW": [-0.53, 0.42, 9.1, 9.8, 10.3], "RPBE": [-0.51, 0.37, 9.6, 10.3, 10.7], "bonds_at_the_saddle": "C–C 1.76 Å", "log10_prefactor": 13.5}, {"step": "CO* → CO(g)", "times": "4", "rev-vdW-DF2": [1.79, 1.79, -2.8, 0.4, 2.6], "r²SCAN+rVV10": [1.69, 1.69, -1.8, 1.2, 3.3], "optB88-vdW": [1.71, 1.71, -2.0, 1.0, 3.2], "RPBE": [1.22, 1.22, 3.2, 5.3, 6.8], "log10_prefactor": 16.1}, {"step": "CH2* → CH* + H*", "times": "2", "rev-vdW-DF2": [-0.38, 0.19, 11.6, 11.9, 12.1], "r²SCAN+rVV10": [-0.24, 0.37, 9.7, 10.3, 10.7], "optB88-vdW": [-0.37, 0.22, 11.3, 11.6, 11.8], "RPBE": [-0.31, 0.25, 11.0, 11.4, 11.6], "bonds_at_the_saddle": "C–H 1.58 Å", "log10_prefactor": 13.5}, {"step": "CH* → C* + H*", "times": "4", "rev-vdW-DF2": [0.28, 1.03, 3.3, 5.1, 6.3], "r²SCAN+rVV10": [0.4, 1.22, 1.3, 3.4, 4.9], "optB88-vdW": [0.33, 1.09, 2.7, 4.5, 5.9], "RPBE": [0.44, 1.2, 1.6, 3.6, 5.1], "bonds_at_the_saddle": "C–H 1.66 Å", "log10_prefactor": 14.2}, {"step": "2 H* → H2*, with no saddle by assumption", "times": "7", "note": "Many starts of H2* fell apart as they relaxed on the learned potential PET-MAD, so the simulation lets it split and rejoin with no saddle, beside any path that has one. DFT didn't test that.", "reaction_energy_eV": {"rev-vdW-DF2": 0.81, "r²SCAN+rVV10": 0.94, "optB88-vdW": 0.78, "RPBE": 0.78}}, {"step": "H2* → H2(g)", "times": "7", "rev-vdW-DF2": [0.29, 0.29, 11.6, 12.0, 12.3], "r²SCAN+rVV10": [0.34, 0.34, 11.0, 11.6, 11.9], "optB88-vdW": [0.22, 0.22, 12.4, 12.7, 12.9], "RPBE": [0.02, 0.02, 13.0, 13.1, 13.1], "log10_prefactor": 14.6}, {"step": "Co* → Co(s)", "reaction_energy_eV": {"rev-vdW-DF2": -1.03, "r²SCAN+rVV10": -0.95, "optB88-vdW": -0.98, "RPBE": -0.94}}]}, {"dose": "NH3", "sum": "6 NH3(g) + 6 C* → 6 HCN(g) + 6 H2(g)", "steps": [{"step": "NH3(g) → NH3*", "times": "6", "rev-vdW-DF2": [-0.91, 0.0, 5.3, 5.2, 5.2], "r²SCAN+rVV10": [-0.98, 0.0, 5.3, 5.2, 5.2], "optB88-vdW": [-0.9, 0.0, 5.3, 5.2, 5.2], "RPBE": [-0.41, 0.0, 5.3, 5.2, 5.2]}, {"step": "NH3* → NH2* + H*", "times": "6", "rev-vdW-DF2": [-0.07, 1.14, 2.2, 4.0, 5.3], "r²SCAN+rVV10": [-0.19, 1.14, 2.2, 4.0, 5.3], "optB88-vdW": [-0.04, 1.2, 1.5, 3.5, 4.8], "RPBE": [0.12, 1.34, 0.1, 2.3, 3.8], "bonds_at_the_saddle": "N–H 1.46 Å", "log10_prefactor": 14.0}, {"step": "NH2* → NH* + H*", "times": "6", "rev-vdW-DF2": [-0.47, 0.68, 7.5, 8.5, 9.1], "r²SCAN+rVV10": [-0.31, 0.76, 6.7, 7.8, 8.5], "optB88-vdW": [-0.42, 0.76, 6.6, 7.7, 8.5], "RPBE": [-0.29, 0.81, 6.1, 7.3, 8.1], "bonds_at_the_saddle": "N–H 1.35 Å", "log10_prefactor": 14.4}, {"step": "NH* → H* + N*", "times": "6", "rev-vdW-DF2": [0.06, 1.19, 2.1, 4.1, 5.5], "r²SCAN+rVV10": [0.38, 1.5, -1.3, 1.3, 3.1], "optB88-vdW": [0.1, 1.23, 1.6, 3.6, 5.1], "RPBE": [0.2, 1.3, 0.8, 3.0, 4.6], "bonds_at_the_saddle": "N–H 1.49 Å", "log10_prefactor": 14.5}, {"step": "C* + N* → CN*", "times": "6", "rev-vdW-DF2": [-0.22, -3.7, -0.7, 1.4], "r²SCAN+rVV10": [-1.23, 1.17, 1.2, 3.4, 4.9], "optB88-vdW": [-0.25, 1.64, -3.8, -0.8, 1.4], "RPBE": [-0.56, 1.47, -2.0, 0.7, 2.6], "bonds_at_the_saddle": "C–N 1.82 Å", "log10_prefactor": 13.6}, {"step": "CN* + H* → HCN*", "times": "6", "rev-vdW-DF2": [-0.03, 0.89, 4.2, 5.9, 7.0], "r²SCAN+rVV10": [0.04, 1.07, 2.4, 4.3, 5.7], "optB88-vdW": [-0.03, 0.91, 4.0, 5.7, 6.9], "RPBE": [-0.04, 0.91, 4.0, 5.7, 6.9], "bonds_at_the_saddle": "C–H 1.60 Å", "log10_prefactor": 13.7}, {"step": "HCN* → HCN(g)", "times": "6", "rev-vdW-DF2": [1.91, 1.91, -3.1, 0.4, 2.8], "r²SCAN+rVV10": [2.08, 2.08, -4.9, -1.1, 1.5], "optB88-vdW": [1.76, 1.76, -1.4, 1.7, 3.9], "RPBE": [1.01, 1.01, 6.5, 8.3, 9.5], "log10_prefactor": 17.2}, {"step": "2 H* → H2*, with no saddle by assumption", "times": "6", "values": "as above"}, {"step": "H2* → H2(g)", "times": "6", "values": "as above"}]}]}, "competing_reactions": {"fastest_steps_of_each_reactant_and_ligand": {"Co(acac)2*": [{"step": "Co(acac)2* → Co(CH3C(O)CHC(CH2)O)(acac)* + H*", "values": "as above"}, {"step": "Co(acac)2* → Co(acac)* + acac*", "note": "Its top isn't a converged saddle, but is held where a learned potential's was.", "rev-vdW-DF2": [0.16, 0.1, 2.2, 3.7], "r²SCAN+rVV10": [-0.04, 0.97, 2.6, 4.3, 5.5], "optB88-vdW": [0.28, 1.38, -1.8, 0.7, 2.4], "RPBE": [0.0, 1.44, -2.4, 0.2, 2.0], "log10_prefactor": 12.8}, {"step": "Co(acac)2* + H* → Co(acac)* + Hacac*", "note": "Its top isn't a converged saddle, but is held where a learned potential's was.", "rev-vdW-DF2": [0.85, -3.3, -0.1, 2.2], "r²SCAN+rVV10": [0.94, 1.54, -2.3, 0.8, 2.9], "optB88-vdW": [0.96, 1.66, -3.6, -0.4, 1.9], "RPBE": [0.6, 1.37, -0.5, 2.2, 4.1], "log10_prefactor": 14.3}, {"step": "Co(acac)2* → Co(acac)2(g)", "rev-vdW-DF2": [2.58, 2.58, -6.7, -1.8, 1.6], "r²SCAN+rVV10": [2.63, 2.63, -7.2, -2.3, 1.2], "optB88-vdW": [2.51, 2.51, -6.0, -1.3, 2.0], "RPBE": [-1.26, 0.0, 13.0, 13.1, 13.1], "log10_prefactor": 20.8}], "NH3*": [{"step": "NH3* → NH3(g)", "rev-vdW-DF2": [0.91, 0.91, 6.7, 8.2, 9.2], "r²SCAN+rVV10": [0.98, 0.98, 6.0, 7.6, 8.7], "optB88-vdW": [0.9, 0.9, 6.8, 8.2, 9.2], "RPBE": [0.41, 0.41, 12.1, 12.6, 12.9], "log10_prefactor": 16.2}, {"step": "NH3* + O* → NH2* + OH*", "rev-vdW-DF2": [0.24, 0.91, 4.0, 5.5, 6.6], "r²SCAN+rVV10": [-0.07, 0.7, 6.2, 7.4, 8.2], "optB88-vdW": [0.25, 0.9, 4.1, 5.6, 6.7], "RPBE": [0.37, 0.96, 3.4, 5.1, 6.2], "bonds_at_the_saddle": "N–H 2.04 Å, H–O 1.00 Å", "log10_prefactor": 13.5}, {"step": "acac* + NH3* → Hacac* + NH2*", "rev-vdW-DF2": [0.62, 1.02, 3.1, 4.7, 5.9], "r²SCAN+rVV10": [0.78, 1.3, 0.2, 2.3, 3.8], "optB88-vdW": [0.64, 1.07, 2.6, 4.3, 5.5], "RPBE": [0.73, 1.25, 0.6, 2.7, 4.1], "bonds_at_the_saddle": "N–H 1.43 Å, O–H 1.13 Å", "log10_prefactor": 13.7}, {"step": "NH3* → NH2* + H*", "values": "as above"}], "acac*": [{"step": "acac* → CH3C(O)CHC(CH2)O* + H*", "rev-vdW-DF2": [-0.12, 0.85, 5.8, 7.1, 8.1], "r²SCAN+rVV10": [-0.06, 0.93, 4.9, 6.4, 7.5], "optB88-vdW": [0.0, 0.94, 4.8, 6.3, 7.4], "RPBE": [0.15, 1.02, 3.9, 5.6, 6.8], "bonds_at_the_saddle": "C–H 1.54 Å", "log10_prefactor": 14.6}, {"step": "acac* + NH3* → Hacac* + NH2*", "values": "as above"}]}, "the_precursor_alone": {"about": "One dose and purge of the precursor on the clean face at 400 °C, in rev-vdW-DF2's simulation.", "gases_given_off_less_taken_up_per_nm2": {"H2(g)": 16, "CO(g)": 9.0, "Co(acac)2(g)": -2.3, "CO2(g)": 0.14}, "left_on_each_nm2": {"C*": 14}, "one_of_its_routes": "Co(acac)2(g) → Co(s) + 4 CO(g) + 7 H2(g) + 6 C*", "steps": [{"step": "Co(acac)2(g) → Co(acac)2*", "values": "as above"}, {"step": "Co(acac)2* → Co(CH3C(O)CHC(CH2)O)(acac)* + H*", "values": "as above"}, {"step": "Co(CH3C(O)CHC(CH2)O)(acac)* → Co(acac)* + CH3C(O)CHC(CH2)O*", "values": "as above"}, {"step": "Co(acac)* → Co(CH3C(O)CHC(CH2)O)* + H*", "values": "as above"}, {"step": "Co(CH3C(O)CHC(CH2)O)* → Co* + CH3C(O)CHC(CH2)O*", "values": "as above"}, {"step": "CH3C(O)CHC(CH2)O* → CH2C(O)CHC(CH2)O* + H*", "times": "2", "values": "as above"}, {"step": "CH2C(O)CHC(CH2)O* → CH2C(O)CHC(CH)O* + H*", "times": "2", "values": "as above"}, {"step": "CH2C(O)CHC(CH)O* → CH2C(O)CHC(C)O* + H*", "times": "2", "values": "as above"}, {"step": "CH2C(O)CHC(C)O* → CC(O)CHCO* + CH2*", "times": "2", "values": "as above"}, {"step": "CC(O)CHCO* → OCCHCO* + C*", "times": "2", "values": "as above"}, {"step": "OCCHCO* → CHCO* + CO*", "times": "2", "values": "as above"}, {"step": "CHCO* → CO* + CH*", "times": "2", "values": "as above"}, {"step": "CO* → CO(g)", "times": "4", "values": "as above"}, {"step": "CH2* → CH* + H*", "times": "2", "values": "as above"}, {"step": "CH* → C* + H*", "times": "4", "values": "as above"}, {"step": "2 H* → H2*, with no saddle by assumption", "times": "7", "values": "as above"}, {"step": "H2* → H2(g)", "times": "7", "values": "as above"}, {"step": "Co* → Co(s)", "values": "as above"}]}, "by_thermodynamics": {"about": "Each reactant's most favourable overall reaction by itself or with the film, whatever its rate, among the calculated solids and this network's gases, by rev-vdW-DF2's free energy at 300 °C.", "Co(acac)2": {"reaction": "Co(acac)2(g) → Co(s) + 9/2 C(s) + 2 CO2(g) + 7/2 CH4(g)", "electronic energy, and free energy at 200, 300 and 400 °C with each gas at 1 bar, in eV": {"rev-vdW-DF2": [-2.98, -6.06, -6.64, -7.2], "r²SCAN+rVV10": [-2.51, -5.58, -6.16, -6.72], "optB88-vdW": [-2.88, -5.96, -6.53, -7.1], "RPBE": [-3.25, -6.33, -6.91, -7.47]}, "agreement": "The functionals agree on the sign at 300 °C, where they differ by up to 0.75 eV, or 11% of its mean size."}, "NH3": {"reaction": "NH3(g) → 3/2 H2(g) + 1/2 N2(g)", "electronic energy, and free energy at 200, 300 and 400 °C with each gas at 1 bar, in eV": {"rev-vdW-DF2": [0.84, -0.01, -0.12, -0.24], "r²SCAN+rVV10": [0.99, 0.14, 0.03, -0.09], "optB88-vdW": [0.77, -0.08, -0.19, -0.31], "RPBE": [0.8, -0.05, -0.16, -0.28]}, "agreement": "The functionals disagree on the sign at 300 °C, where they differ by up to 0.22 eV, or 176% of its mean size."}}, "decomposition_in_the_gas": {"method": "Single points in Gaussian bases in our DFT code, on PBE0-D3(BJ) structures, for the single steps that a search with the learned potential OrbMol-v2 found likeliest. Saddles have transition-state theory's rates, and bonds that break without one a ceiling, from rejoining at every collision. The rates are for 10 Pa of the vapour in 100 Pa of N2, and are forward ones alone, so less is lost where the products rejoin. Surfaces, chains and routes of several steps aren't counted, and can be far faster. Against 5 measured rates of silanes' and aluminium alkyls' eliminations at high pressure, the rates were off by a mean factor of 18.1 in ωB97M-V, 19.8 in PBE0-D3(BJ) and 86.0 in r²SCAN-D4. As free-energy barriers, in ωB97M-V, 8 differences between them of over 0.2 eV (0.68 on average) were 29% off, and 100% had the right sign. So ωB97M-V missed our pass mark (tenfold, with differences under 50% off and 85% right in sign). No transition metal's rate was checked, nor the slowing at low pressure. These rates aren't in the simulation.", "Co(acac)2": {"fastest_at_400_°C": "Co(acac)2 → Co(acac)(CH3) + CH3C(O)CHCO", "log10 of a ceiling on the calculated channels' forward rate per second at 200, 300 and 400 °C": {"ωB97M-V": [-13.3, -8.4, -4.9], "PBE0-D3(BJ)": [-13.6, -8.6, -5.1], "r²SCAN-D4": [-11.6, -6.2, -3.0], "ωB97M(2)": [-12.9, -8.0, -4.6]}}, "NH3": {"fastest_at_400_°C": "NH3 → NH2 + H", "log10 of a ceiling on the calculated channels' forward rate per second at 200, 300 and 400 °C": {"ωB97M-V": [-38.2, -29.6, -23.6], "PBE0-D3(BJ)": [-36.8, -28.6, -22.7], "r²SCAN-D4": [-36.3, -28.1, -22.3], "ωB97M(2)": [-38.4, -29.8, -23.8], "CCSD(T)": [-37.9, -29.4, -23.5]}}}}, "simulated_growth": {"about": "Simulated every 25 °C. Growth is the metal's atoms a nm² in the last cycle, and counts from 0.15. It's unlimited, as in chemical vapour deposition, if it's over 30 or if a dose of the precursor by itself still deposits over a quarter as much after 200 to 1,900 s of it, on the shared steps, which lack any traps or routes that this cycle's add. That deposit may then still be changing, by tenfold or more. What one reactant deposits otherwise is named at about that share, and etching is a net loss of the metal. Such rates assume an endless supply of gas. Self-limited growth needn't be saturated, since the cycle may clear the residues that stop a reactant by itself. A window is where growth is self-limited, the metal's share of the deposit is within 9 at.% of the film's, the precursor doesn't go on depositing with its residues, and no foreign solid is named. One is named only if it's favoured at the end of every dose (in unlimited growth, of the precursor's), among the elements and the incomplete set of compounds, nearly all binary, that were calculated. The face also has to hold over one atom a nm² of each of its foreign elements, even if only in whole ligands, so a solid may be favoured within a window too. Of several, the one that gains most for each of its atoms is named, though another may be more stable. All four functionals put every checked deposition from a halide, a carbonyl or RuO4 too far uphill, by about half of its enthalpy's mean size, so a lack of growth, or etching, may be false even where they agree.", "doubt": "With no Hubbard U, rev-vdW-DF2 forms CoO from its elements with a static energy of -1.58 eV, 32% less in size than r²SCAN+rVV10's -2.33, so it may miss an oxide. The precursor's carbon has no sink in the model's main runs, so any that stays shuts the face, and limits the growth by assumption. A lack of deposition by the precursor alone, or a window's upper end, is therefore no sign that it's stable. In the other limit, if its carbon can also become graphite with no barrier, which may be too easy, the precursor alone first goes on depositing at 150 °C in rev-vdW-DF2. Only bare C atoms and chains become graphite, so any other fragments can jam the face, and delay that by over 100 K. Each functional takes free Co(acac)2 at its own lowest spin, with 1 unpaired electron in rev-vdW-DF2, but 3 in r²SCAN+rVV10. On the face they all began from rev-vdW-DF2's spin, so one that favours another may bind it too weakly, by up to several tenths of an eV. Near or below the simulated amounts of C*, DFT's layers rebuild the face or react, so their saturation is unsure, and a real face may go on reacting. Whether rev-vdW-DF2 has a window rests on which adsorbates are assumed to crowd each other.", "rev-vdW-DF2": {"outcomes": {"50 to 250 °C": "no growth of Co, with solid C favoured", "275 to 350 °C": "self-limited growth, with solid C favoured", "375 °C": "self-limited growth", "400 °C": "self-limited growth, with solid C favoured", "425 to 650 °C": "self-limited growth"}, "°C": [100, 150, 200, 250, 300, 350, 400], "Co in a cycle": [0, 0, 0, 0.049, 0.53, 2.3, 2.4], "Co from the precursor alone, with no sink for its carbon": [0, 0, 0, 0, 0, 0, 0], "Co from the precursor alone, if its residues can form solids, and its carbon graphite, with no barrier": [0, 0.22, 7.0, 100, 940, 5800, 26000], "C left in broken ligands by its first dose": [12, 12, 14, 14, 14, 14, 14], "at_250_°C_where_the_cycles_give_no_growth": {"left_on_each_nm2": {"C*": 14, "N*": 7.4, "CN*": 0.075}, "most_limiting_step": "C* + N* → CN*, in the dose and purge of NH3. Made ten times faster both ways, it raises the growth a few cycles later from 0.049 to 0.25, the most of 26 tried that pile up no residue. Over the last 20 of 200 more cycles the mean growth is 0.25 with that haste, and 0.049 without."}}, "r²SCAN+rVV10": {"outcomes": {"50 to 325 °C": "no growth of Co, with solid C favoured", "350 to 375 °C": "self-limited growth, with solid C favoured", "400 to 650 °C": "self-limited growth"}, "°C": [100, 150, 200, 250, 300, 350, 400], "Co in a cycle": [0, 0, 0, 0, 0.017, 0.47, 1.1], "Co from the precursor alone, with no sink for its carbon": [0, 0, 0, 0, 0, 0, 0], "Co from the precursor alone, if its residues can form solids, and its carbon graphite, with no barrier": [0, 0.0071, 0.5, 5.6, 33, 21, 8.0], "C left in broken ligands by its first dose": [12, 12, 13, 12, 12, 11, 9.0], "at_325_°C_where_the_cycles_give_no_growth": {"left_on_each_nm2": {"C2*": 3.5, "N*": 2.2, "CHCC*": 0.57, "O*": 0.45}, "most_limiting_step": "C* + N* → CN*, in the dose and purge of NH3. Its barrier on the bare face is 1.17 eV. Made ten times faster both ways, it raises the growth a few cycles later from 0.13 to 0.91, the most of 39 tried that pile up no residue. Over the last 20 of 200 more cycles the mean growth is 0.91 with that haste, and 0.13 without."}}, "optB88-vdW": {"outcomes": {"50 to 250 °C": "no growth of Co, with solid C favoured", "275 to 350 °C": "self-limited growth, with solid C favoured", "375 to 650 °C": "self-limited growth"}, "°C": [100, 150, 200, 250, 300, 350, 400], "Co in a cycle": [0, 0, 0, 0.071, 0.58, 2.2, 2.4], "Co from the precursor alone, with no sink for its carbon": [0, 0, 0, 0, 0, 0, 0], "Co from the precursor alone, if its residues can form solids, and its carbon graphite, with no barrier": [0.017, 0.68, 18, 220, 1300, 1200, 58], "C left in broken ligands by its first dose": [11, 11, 14, 14, 13, 13, 14], "at_250_°C_where_the_cycles_give_no_growth": {"left_on_each_nm2": {"C*": 13, "N*": 7.3, "C2*": 0.1, "CHCC*": 0.055}, "most_limiting_step": "C* + N* → CN*, in the dose and purge of NH3. Its barrier on the bare face is 1.64 eV. Made ten times faster both ways, it raises the growth a few cycles later from 0.071 to 0.28, the most of 28 tried that pile up no residue. Over the last 20 of 200 more cycles the mean growth is 0.29 with that haste, and 0.071 without."}}, "RPBE": {"outcomes": {"50 to 650 °C": "no growth of Co"}, "°C": [100, 150, 200, 250, 300, 350, 400], "Co in a cycle": [0, 0, 0, 0, 0, 0, 0], "Co from the precursor alone, with no sink for its carbon": [0, 0, 0, 0, 0, 0, 0], "Co from the precursor alone, if its residues can form solids, and its carbon graphite, with no barrier": [0, 0, 0, 0, 0, 0, 0], "C left in broken ligands by its first dose": [0, 0, 0, 0, 0, 0, 0], "at_400_°C_where_the_cycles_give_no_growth": {"left_on_each_nm2": {"N*": 0.43}}}, "rev-vdW-DF2, if every adsorbate crowds every other": {"50 to 375 °C": "no growth of Co, with solid C favoured", "400 to 450 °C": "self-limited growth, with solid C favoured", "475 to 650 °C": "self-limited growth"}}, "one_simulated_cycle": {"about": "Cycle 3 of rev-vdW-DF2's simulation at 375 °C, on each nm². Only the largest amounts are given.", "doses": [{"dose": "Co(acac)2", "gases_given_off_less_taken_up": {"H2(g)": 15, "CO(g)": 9.3, "HCN(g)": 3.4, "Co(acac)2(g)": -2.3, "CO2(g)": 0.05, "N2(g)": 0.011}, "left_after_its_purge": {"C*": 14, "N*": 4.6}}, {"dose": "NH3", "gases_given_off_less_taken_up": {"H2(g)": 33, "NH3(g)": -26, "HCN(g)": 11, "N2(g)": 5.8}, "left_after_its_purge": {"N*": 4.7, "CN*": 3.3, "C*": 0.087}}]}, "simulated_window_up_to_400_°C": {"rev-vdW-DF2": "375 °C", "r²SCAN+rVV10": "400 °C", "optB88-vdW": "375 to 400 °C", "RPBE": "none", "agreement": "The functionals disagree on whether there is one.", "rev-vdW-DF2, if every adsorbate crowds every other": "none", "what the precursor's own deposition leaves of each window if its carbon can also become graphite with no barrier": {"rev-vdW-DF2": "none", "r²SCAN+rVV10": "none", "optB88-vdW": "none"}, "caveat": "Within rev-vdW-DF2's window, a long dose of the precursor by itself favours solid C. It might go on decomposing on that solid, which the model can't show, so a real window may end far lower.", "solids_within_a_cycle": "At 375 °C rev-vdW-DF2 favours solid C after Co(acac)2, by 0.83 eV an atom. The model keeps such atoms on top, for another dose to remove, so a real film may be less pure, or that solid.", "self-limited growth, without the window's other conditions": {"rev-vdW-DF2": "275 to 400 °C", "r²SCAN+rVV10": "350 to 400 °C", "optB88-vdW": "275 to 400 °C", "RPBE": "none"}}}